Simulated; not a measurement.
{"formula": "SeCl4", "space_group": "C2/c", "property": "relaxed structure and ground state", "method": {"name": "HSEsol", "program": "dft", "in_general": "The crystal is relaxed with density functional theory in a plane-wave PAW code, using HSEsol, a hybrid of PBEsol with a quarter of exact exchange at short range, with spin. DFT starts from a learned potential's guess (PET-MAD or PET-OMat) where that lies near the starting structure, and from the starting structure too where the guess goes far. A few collinear magnetic orders are tried wherever a moment survives, and the relaxation keeps the starting symmetry unless such an order lowers it. All this is at 0 K, for perfectly ordered crystals, without zero-point energy, spin–orbit coupling, a Hubbard U or long-range dispersion forces. Here r²SCAN relaxes each crystal first and searches its magnetic orders. HSEsol then relaxes it again on a coarser k-mesh, and its energy is corrected to the usual mesh by the change that r²SCAN shows between the two. In HSE06, where we tested it, that leaves an error of about 2 meV per atom in an insulator, and up to 20 in a metal. Where both functionals give a crystal no moments and a gap of over 0.15 eV, and r²SCAN shows that the coarser mesh displaces its structure, that is corrected in the same way.", "caveats": ["HSEsol keeps HSE06's screening length, which HSE06's authors chose partly by its agreement with 13 solids' measured band gaps, and this crystal may have been among them."]}, "structure": {"cell": {"a": 17.517, "b": 9.801, "c": 15.968, "beta": 115.99}, "sites": [["Se", "8f", 0.0019, 0.2368, 0.3796], ["Se", "8f", 0.1296, 0.4703, 0.8102], ["Cl", "8f", 0.0013, 0.4841, 0.8652], ["Cl", "8f", 0.0019, 0.0155, 0.3697], ["Cl", "8f", 0.099, 0.2484, 0.0773], ["Cl", "8f", 0.1053, 0.2491, 0.518], ["Cl", "8f", 0.1195, 0.2484, 0.8047], ["Cl", "8f", 0.1178, 0.2517, 0.3053], ["Cl", "8f", 0.2204, 0.4813, 0.752], ["Cl", "8f", 0.2232, 0.4789, 0.9551]], "relaxed_in": "HSEsol", "starting_structure": "a measured one from the Crystallography Open Database", "before_relaxation": {"space_group": "C2/c", "cell": {"a": 16.548, "b": 9.81, "c": 15.029, "beta": 116.95}, "sites": [["Se", "8f", 0.0031, 0.2327, 0.3896], ["Se", "8f", 0.1404, 0.4714, 0.8175], ["Cl", "8f", 0.0012, 0.486, 0.8734], ["Cl", "8f", 0.0019, 0.0126, 0.3757], ["Cl", "8f", 0.1036, 0.2456, 0.0665], ["Cl", "8f", 0.114, 0.2448, 0.5376], ["Cl", "8f", 0.1299, 0.2492, 0.8092], ["Cl", "8f", 0.1309, 0.2475, 0.3143], ["Cl", "8f", 0.2363, 0.4841, 0.7573], ["Cl", "8f", 0.239, 0.4748, 0.9737]]}}, "values": {"volume_Å3_per_atom": 30.8, "density_g_per_cm3": 2.38, "formation_energy_eV_per_atom": -0.376, "band_gap_eV": 4.1, "least_direct_gap_eV": 4.14, "magnetic_order": "none"}, "measured": ["Measured at an unlisted temperature: a = 16.548 Å, b = 9.810 Å, c = 15.029 Å and β = 116.95° (Zeitschrift für Naturforschung B 36, 1516, 1981; COD 7221331). The relaxed volume is 13.3% larger. In the measured cell, the relaxed fractional coordinates put every atom within 0.29 Å of its measured place."], "notes_on_the_results": {"notes": ["Relaxed SeCl₄: space group C2/c, 40 atoms in the primitive cell, 30.80 Å³ per atom, 2.38 g/cm³", "Neighbours: Se1 and Se2 have 6 Cl (3 at 2.16 to 2.18 and 3 at 2.73 to 2.78 Å) [SeCl₃ trigonal pyramid]. Cl1 and Cl6 have 3 Se at 2.73 to 2.78 Å. Cl2, Cl3, Cl4, Cl5, Cl7 and Cl8 have 1 Se at 2.16 to 2.18 Å.", "The strongest bonds, judged by their lengths, form separate Se₄Cl₁₆ groups, and the shortest contact between those is Cl–Cl at 3.71 Å.", "Formation energy: −0.376 eV per atom, from trigonal Se (space group P3_121) and Cl₂ molecules.", "Magnetism: no moments.", "r²SCAN had relaxed the crystal to 28.83 Å³ per atom.", "Band gap (HSEsol): 4.10 eV, indirect, from a point near k = (0.73, 0, −0.27) to the zone-boundary point k = (0.5, 0.5, 0). The least direct gap is 4.14 eV, at the zone-boundary point k = (0.5, 0.5, 0). On this structure r²SCAN's gap is 3.44 eV, and its least direct gap is 3.48 eV. Here k is in the reciprocal axes of the conventional cell."]}, "run_times": {"this_calculation": ["The learned potential PET-MAD, first guess at the structure, which DFT may not use (40 atoms): 12 s on 4 vCPUs (AMD EPYC).", "r²SCAN single point, 2 runs (40 atoms): 26 s (48 k-points) and 87 s (15 k-points, spin-polarised) on 16 vCPUs (Intel Xeon).", "r²SCAN single point (40 atoms, 3 k-points): 11 s on 4 vCPUs (AMD EPYC).", "r²SCAN relaxation, 2 runs (40 atoms): 25 s (48 k-points, 2 steps) and 43 s (15 k-points, 7 steps) on 16 vCPUs (Intel Xeon).", "HSEsol relaxation (40 atoms, 3 k-points, 16 steps): 31 min on 32 vCPUs (AMD EPYC).", "r²SCAN single point with band energies, 2 runs (40 atoms, 15 k-points): 31 s (bands at 24 k-points) and 47 s (bands at 40 k-points) on 16 vCPUs.", "HSEsol single point with band energies (40 atoms, 4 k-points, bands at 2 k-points): 5.5 min on 32 vCPUs (AMD EPYC).", "Together these used 21 vCPU-hours."]}}